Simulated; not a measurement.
{"formula": "PtSi2", "space_group": "Pnnm", "property": "relaxed structure and formation energy", "method": {"name": "r²SCAN", "program": "dft", "known_error": "On alloys and other crystals with few anions or none in our tests, it missed measured formation enthalpies by 0.05 eV per atom and volumes by 1.5% on average. Its competing phases and elements may have used one too. Put on one zero, their energies agreed within 0.13 meV per atom in nine of ten, but about one magnetic run in fifty ended in another state."}, "notes": ["A learned potential took the relaxation's first steps, and DFT finished it. No distortion of lower symmetry was looked for, except any that an order of spins or orbitals brings, so the crystal may be unstable against one.", "The values with spin–orbit coupling rest on a further run, with no atom moved. All the others leave it out.", "The hull is built from a list of measured and predicted phases of these elements, in the same method. Most of those were relaxed by a learned potential and then loosely by DFT, which in a few left the potential's cell as it was.", "In our tests the cohesive energies of 22 transition metals missed by 0.4 eV per atom on average, and a compound carries its elements' errors in proportion.", "The states at the Fermi level are averaged over about 0.1 eV.", "The formation energy is relative to fcc Pt and diamond Si."], "structure": {"cell": {"a": 5.621, "b": 6.05, "c": 2.821}, "sites": [["Pt", "2a", 0, 0, 0], ["Si", "4g", 0.1629, 0.3773, 0]], "relaxed_in": "r²SCAN", "before_relaxation": {"source": "a calculated one from the Alexandria database", "space_group": "Pnnm", "cell": {"a": 5.648, "b": 6.08, "c": 2.829}, "sites": [["Pt", "2a", 0, 0, 0], ["Si", "4g", 0.1618, 0.3765, 0]]}}, "values": {"formation_energy_eV_per_atom": -0.418, "energy_above_hull_meV_per_atom": 42, "cohesive_energy_eV_per_atom": 5.42, "band_gap_eV": 0.0, "states_at_fermi_level_per_eV_per_atom": 0.33, "unenhanced_sommerfeld_coefficient_mJ_per_K2_per_mol_of_atoms": 0.79, "density_g_per_cm3": 8.7, "volume_Å3_per_atom": 15.99, "magnetic_order": "none", "formation_energy_with_spin_orbit_eV_per_atom": -0.411, "band_gap_with_spin_orbit_eV": 0.0, "states_at_fermi_level_with_spin_orbit_per_eV_per_atom": 0.32, "dimensions_of_bonding": 3, "is_polar": false, "nearest_neighbours_Å": {"Si–Si": 2.36, "Pt–Si": 2.46}, "neighbours": {"Pt": "6 Si (2 at 2.46 and 4 at 2.48 Å) and 2 Pt at 2.82 Å", "Si": "3 Si (1 at 2.36 and 2 at 2.82 Å) and 3 Pt (1 at 2.46 and 2 at 2.48 Å)"}, "lowest_mixture_of_other_formulas": [{"formula": "PtSi", "space_group": "Pnma", "share_of_atoms": 0.667, "formation_energy_eV_per_atom": -0.69, "structure_is_from": "the Materials Project"}, {"formula": "Si", "share_of_atoms": 0.333}], "energy_above_that_mixture_meV_per_atom": 42}, "notes_on_the_results": {"notes": ["Another structure of this formula, one built by analogy with a form of NiSi₂, in space group Fm-3m, lies 11 meV per atom below the crystal. That structure has a formation energy of −0.429 eV per atom and 16.0 Å³ per atom, and is listed with 3 atoms in its primitive cell. On its own mesh of k-points, that structure's gap is zero in r²SCAN.", "The relaxed crystal is itself among the listed phases, one built by analogy with a form of PtGe₂.", "No lower state came from starting with parallel spins."]}, "run_times": {"relaxation_and_ground_state": ["The learned potential PET-MAD, first guess at the structure, which DFT may not use (6 atoms): 16 s on 4 vCPUs (Intel Xeon).", "r²SCAN single point, 5 runs (6 atoms): from 5 s (350 k-points, light settings) to 11 s (864 k-points) on 4 vCPUs (AMD EPYC), summing to 37 s.", "r²SCAN relaxation (6 atoms, 396 k-points, 6 steps): 14 s on 4 vCPUs (AMD EPYC).", "r²SCAN single point with band energies (6 atoms, 500 k-points, bands at 390 k-points): 7 s on 16 vCPUs (AMD EPYC).", "r²SCAN single point with density of states (6 atoms, 250 k-points, 2,000-point k-mesh for the density of states): 10 s on 4 vCPUs (AMD EPYC).", "r²SCAN+SOC single point with density of states (6 atoms, 250 k-points, 2,000-point k-mesh for the density of states): 12 s on 16 vCPUs (AMD EPYC).", "Together these used 10 vCPU-minutes."]}}